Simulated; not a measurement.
{"formula": "Sr3Al2P4", "space_group": "C2/c", "property": "point defect", "of": {"defect": "P on Al's site"}, "method": {"name": "DD-RSH-CAM supercell at one k-point, with the atoms held where r²SCAN left them after a search in PBEsol, and corrected for its size", "program": "VASP 6.6.1, with our DFT code for the band gap and the permittivities, and pydefect 0.10.1 for the correction", "known_error": "This sort of defect wasn't checked systematically, but donors' levels deeper than 0.1 eV were 0.4 eV from measured ones on average, and anion vacancies' 0.2 eV."}, "notes": ["Charges from +2 to −2 were calculated, in a supercell of 54 atoms whose images lie 10.2 Å apart. There, at one mean-value k-point, away from Γ, VASP relaxed 19 defect structures with PBEsol, and then, with r²SCAN, the best at each charge that the defect held. A relaxation stops, often at its first step in the second functional, once it is predicted to gain under 4 meV more in the first or 8 meV in the second, and that gain is counted. One that runs out of steps may have up to 50 meV left. The size correction (after Kumagai and Oba) uses a static permittivity of 13.3 to 17.2 by axis.", "Only the nearest neighbours are listed, so longer bonds may be left out.", "The remaining notes are on the crystal's structure and ground state.", "The gap in r²SCAN is typically 20 to 30% too narrow, by our tests."], "caution": "The crystal's structure or ground state is in some doubt; see the notes after the results.", "structure": {"cell": {"a": 13.199, "b": 10.184, "c": 6.682, "beta": 91.21}, "sites": [["Sr", "4e", 0, 0.0983, 0.25], ["Sr", "8f", 0.1226, 0.3692, 0.5427], ["Al", "8f", 0.2051, 0.1231, 0.9197], ["P", "8f", 0.1186, 0.3225, 0.0237], ["P", "8f", 0.1608, 0.0789, 0.5789]], "relaxed_in": "r²SCAN", "starting_structure": "a calculated one from the Materials Project"}, "values": {"host_band_gap_eV": 2.18, "stable_charges": [2, 0, -2], "further_charges_may_be_stable": true, "transition_levels": [{"charges": "+2/0", "above_valence_band_eV": 0.93, "below_conduction_band_eV": 1.24}, {"charges": "0/-2", "above_valence_band_eV": 1.76, "below_conduction_band_eV": 0.42}]}, "ground_state": {"method": "r²SCAN", "program": "our DFT code", "energy_above_hull_meV_per_atom": 0, "magnetic_order": "none"}, "notes_on_the_results": {"notes": ["VASP then ran DD-RSH-CAM on five of the defect's structures and on the perfect cell, with the atoms held. Those are the states that were stable in r²SCAN or might become so, and the hybrid hasn't tested any other charge. The valence-band top is the perfect cell's highest level, moved by r²SCAN's step from its k-point to the true top, and the gap of 2.2 eV is DD-RSH-CAM's by our DFT code. DD-RSH-CAM's share of exact exchange falls from 100% at short range to 14% at long range, which is the inverse of the crystal's electronic permittivity, and is half way between at 0.4 Å.", "As the Fermi level rises through the gap, the defect's charge goes from +2 to 0, then −2. (+2/0) lies 0.93 eV above the valence-band top and 1.24 eV below the conduction-band bottom. It takes more than one electron at once, but there the charge +1 lies 0.10 eV higher, so near that a negative U isn't shown. (0/−2) lies 1.76 eV above the valence-band top and 0.42 eV below the conduction-band bottom. It takes more than one electron at once (negative U), and there the charge −1 lies 0.12 eV higher.", "Counting from the valence-band top, the study from r²SCAN's energies, in HSE06's gap of 2.0 eV, has (+2/0) at 0.79 eV; (0/−2) at 1.62 eV. That puts (+2/0) 1.18 eV and (0/−2) 0.36 eV below HSE06's conduction-band bottom.", "At a charge of +2, it has 4 P at 2.22 Å, where Al had 4 P at 2.38 to 2.44 Å. At a charge of 0, it has 3 P at 2.20 to 2.26 Å, where Al had 4 P at 2.38 to 2.44 Å (of which 1 P is now 3.19 Å away), and lies 0.3 Å off the site. At a charge of −2, it has 2 P at 2.20 to 2.28 Å, where Al had 4 P at 2.38 to 2.44 Å (of which 2 P are now 2.98 to 3.54 Å away), and lies 0.7 Å off the site.", "The remaining notes are on the crystal's structure and ground state.", "Learned potentials relaxed some other structures of this formula and put them higher, and DFT didn't calculate them, so one may still be lower."]}, "run_times": {"this_property": ["Our DFT code, r²SCAN DFPT permittivity and Born charges with their ground state (18 atoms, 32 k-points, further k-points of its own for the field's response): 74 s on 16 vCPUs (AMD EPYC).", "Our DFT code, RPA@r²SCAN dielectric matrix at one q-point with its ground state (18 atoms, 2 k-points, 1,873 empty bands, 150 eV screening cutoff): 69 s on 16 vCPUs (AMD EPYC).", "Our DFT code, DD-RSH-CAM single point (18 atoms, 36 k-points): 90 s on 32 vCPUs (AMD EPYC).", "Our DFT code, r²SCAN single point (18 atoms, 24 k-points): 9 s on 4 vCPUs (AMD EPYC).", "Our DFT code, HSE06 single point (18 atoms, 36 k-points): 84 s on 32 vCPUs (AMD EPYC).", "Our DFT code, r²SCAN single point with band energies (18 atoms, 50 k-points, bands at 4 k-points): 13 s on 4 vCPUs (AMD EPYC).", "Our DFT code, r²SCAN DFPT Γ-point phonons, permittivity and Born charges with their ground state (18 atoms, 32 k-points, further k-points of its own for the field's response): 81 s on 16 vCPUs (AMD EPYC).", "pydefect, finite-size charge corrections, 22 runs: 2 to 3 s each on 4 vCPUs (AMD EPYC), summing to 65 s.", "Its runs, timed or not, include those on the perfect crystal, and the semilocal search for the defect's structures."]}}